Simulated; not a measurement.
{"material": "amorphous Nb₀.₆Ta₀.₄O₁.₈₂N₀.₄₅ on InAs", "family": "amorphous insulators on silicon, germanium and other cubic channels", "design": {"channel": "InAs", "host": "Nb", "guest": "Ta", "share": 0.4, "nitrogen": 0.2}, "what": "one periodic stack of amorphous Nb₀.₆Ta₀.₄O₁.₈₂N₀.₄₅ and InAs(001), with two interfaces", "formula": "In48Nb27Ta18As40N23O90", "method": "A stack is periodic, with two abrupt interfaces on InAs(001), and has no native oxide, interlayer, hydrogen or fixed charge. Both of the channel's faces end in In. The insulator has just enough extra anions to take the electrons of the faces' cut bonds. The insulator was melted and quenched between the faces by the learned potential PET-MAD, with every mass set to 25 u, under restraints that keep the channel whole, its back bonds free of anions, the anions apart and the film unpolarised. Then r²SCAN relaxed it for up to about eight steps at one k-point, with the channel's inner planes held, and lined up the two sides by the potentials at their atoms. The insulator's edges are medians over 6 cells of the glass alone, which PET-MAD quenched and r²SCAN relaxed. They are from PBE0 with 1/ε∞ of exact exchange, in one snapshot of PET-MAD's zero-point and 300 K vibrations. The channel's edges are HSE06's at r²SCAN's lattice, with the valence edge raised as spin–orbit coupling raises r²SCAN's. The code is our DFT code, but for the channel's lattice and spin–orbit shift and the glass's ε∞, which are VASP's.", "check_against_measurements": {"summary": "This method failed its check, against internal photoemission from one group on 12 channels and photoemission from seven groups on silicon. Between channels, a change in the insulator's conduction edge over the channel's valence edge was 0.68 eV off (root mean square), where 0.5 was allowed and predicting no change gives 0.70. A change of insulator was 0.69 eV off for electrons, against 0.64, and 0.87 for holes, against 0.92. Without silica, both were about twice as far off as predicting no change. Against internal photoemission, the conduction edges of insulators other than silica lay 0.5 eV too low on silicon, on average, and 0.5 eV too high on germanium. Barriers for holes were 0.7 eV too high on average, and Al₂O₃'s and HfO₂'s on silicon 0.9 to 2.3 eV too high. Nine of the alloy channels weren't compared, SiGe among them. The channel's gap, which the barrier for electrons subtracts, is unchecked, as are the density, the permittivity and the bonds.", "properties": {}}, "caveats": ["The potential feels no long-range field, and it sets where the ions near the interface end up, and so the interface's dipole. Melting eight pairs again in r²SCAN moved their mean barriers by up to 0.7 eV, and the standard errors leave that out.", "A stack has a gap if r²SCAN gives it over 0.3 eV at its one k-point. The others are averaged in, and the mean is unsound if they are the majority.", "By our own rule, a cell is partly crystallised if its cations' strongest Bragg peak is over half a perfect crystal's. Glassy ones have 0.15 to 0.4 of it, and some lie between.", "The hybrid's gaps of these glasses can miss those of real films by about 2 eV either way. Silica's is 9.9 eV against a measured 8.9 (Afanas'ev and Stesmans, 2000)."], "this_stack": {"electron_barrier_ev": 1.838, "hole_barrier_ev": 1.995, "r2scan_gap_at_one_k_point_ev": 1.211}, "mean_of_all_stacks": {"electron_barrier_ev": 1.779, "hole_barrier_ev": 2.054, "percent_with_a_gap": 90.0}, "partly_crystallised": false, "strongest_bragg_peak_of_the_cations": 0.208, "mean_atom_of_the_channel_faces": {"bonds_to_insulator_anions": 2.375, "bonds_to_insulator_cations": 0.062, "bonds_along_the_face": 0.0, "share_with_under_four_bonds": 0.0}, "largest_force_left_ev_angstrom": 0.505, "quench_ps": 13.8, "structure_from_learned_potential": {"lattice_angstrom": [[12.219, 0.0, 0.0], [0.0, 12.219, 0.0], [0.0, 0.0, 34.56]], "sites_fractional": [["In", 0.9499, 0.976, 0.45], ["In", 0.2609, 0.2505, 0.4193], ["In", 0.0197, 0.4931, 0.449], ["In", 0.2533, 0.7444, 0.4511], ["In", 0.5097, 0.0849, 0.4567], ["In", 0.7355, 0.2817, 0.441], ["In", 0.4786, 0.5, 0.4189], ["In", 0.7479, 0.7617, 0.4309], ["As", 0.1149, 0.3806, 0.393], ["As", 0.394, 0.1078, 0.3925], ["As", 0.1168, 0.8768, 0.4071], ["As", 0.3554, 0.6474, 0.3914], ["As", 0.632, 0.3884, 0.3876], ["As", 0.8599, 0.1286, 0.4036], ["As", 0.6078, 0.8903, 0.3983], ["As", 0.8891, 0.622, 0.402], ["In", 0.9891, 0.2419, 0.3542], ["In", 0.2413, 0.9886, 0.3551], ["In", 0.0055, 0.7536, 0.3557], ["In", 0.2468, 0.5017, 0.3508], ["In", 0.5041, 0.2505, 0.3508], ["In", 0.7445, 0.997, 0.3543], ["In", 0.5068, 0.7595, 0.352], ["In", 0.7664, 0.515, 0.3512], ["As", 0.125, 0.125, 0.3094], ["As", 0.375, 0.375, 0.3094], ["As", 0.125, 0.625, 0.3094], ["As", 0.375, 0.875, 0.3094], ["As", 0.625, 0.125, 0.3094], ["As", 0.875, 0.375, 0.3094], ["As", 0.625, 0.625, 0.3094], ["As", 0.875, 0.875, 0.3094], ["In", 0.0, 0.0, 0.2652], ["In", 0.25, 0.25, 0.2652], ["In", 0.0, 0.5, 0.2652], ["In", 0.25, 0.75, 0.2652], ["In", 0.5, 0.0, 0.2652], ["In", 0.75, 0.25, 0.2652], ["In", 0.5, 0.5, 0.2652], ["In", 0.75, 0.75, 0.2652], ["As", 0.125, 0.375, 0.221], ["As", 0.375, 0.125, 0.221], ["As", 0.125, 0.875, 0.221], ["As", 0.375, 0.625, 0.221], ["As", 0.625, 0.375, 0.221], ["As", 0.875, 0.125, 0.221], ["As", 0.625, 0.875, 0.221], ["As", 0.875, 0.625, 0.221], ["In", 0.0, 0.25, 0.1768], ["In", 0.25, 0.0, 0.1768], ["In", 0.0, 0.75, 0.1768], ["In", 0.25, 0.5, 0.1768], ["In", 0.5, 0.25, 0.1768], ["In", 0.75, 0.0, 0.1768], ["In", 0.5, 0.75, 0.1768], ["In", 0.75, 0.5, 0.1768], ["As", 0.125, 0.125, 0.1326], ["As", 0.375, 0.375, 0.1326], ["As", 0.125, 0.625, 0.1326], ["As", 0.375, 0.875, 0.1326], ["As", 0.625, 0.125, 0.1326], ["As", 0.875, 0.375, 0.1326], ["As", 0.625, 0.625, 0.1326], ["As", 0.875, 0.875, 0.1326], ["In", 0.9983, 0.9998, 0.0889], ["In", 0.254, 0.2452, 0.0881], ["In", 0.0008, 0.5004, 0.0889], ["In", 0.2483, 0.7525, 0.0906], ["In", 0.4945, 0.0127, 0.0857], ["In", 0.7411, 0.2515, 0.0868], ["In", 0.505, 0.4973, 0.0881], ["In", 0.7447, 0.7534, 0.0887], ["As", 0.1352, 0.38, 0.0455], ["As", 0.3723, 0.1405, 0.036], ["As", 0.1211, 0.8695, 0.0472], ["As", 0.377, 0.6302, 0.0484], ["As", 0.6123, 0.3692, 0.0389], ["As", 0.8637, 0.115, 0.0437], ["As", 0.6323, 0.889, 0.0443], ["As", 0.8681, 0.6197, 0.0453], ["In", 0.9877, 0.2592, 0.0125], ["In", 0.2386, 0.999, 0.0024], ["In", 0.0077, 0.7293, 0.0032], ["In", 0.2635, 0.5077, 0.0012], ["In", 0.4732, 0.2912, 0.9816], ["In", 0.7865, 0.9648, 0.9935], ["In", 0.4777, 0.7799, 0.0088], ["In", 0.7609, 0.4803, 0.0011], ["O", 0.9348, 0.4562, 0.5699], ["O", 0.1737, 0.2188, 0.5384], ["O", 0.775, 0.9984, 0.5395], ["O", 0.5052, 0.5274, 0.4777], ["O", 0.5782, 0.2424, 0.4642], ["O", 0.3503, 0.8556, 0.5681], ["O", 0.0655, 0.4527, 0.9314], ["N", 0.2778, 0.9739, 0.5098], ["O", 0.2916, 0.8758, 0.8793], ["Nb", 0.1017, 0.2607, 0.6901], ["Nb", 0.5283, 0.6573, 0.5065], ["Nb", 0.5485, 0.5509, 0.7171], ["O", 0.3537, 0.4123, 0.8828], ["O", 0.6261, 0.2156, 0.6834], ["O", 0.7739, 0.7619, 0.5485], ["N", 0.0252, 0.201, 0.803], ["Ta", 0.1052, 0.6121, 0.9246], ["O", 0.4454, 0.448, 0.8007], ["N", 0.9458, 0.6372, 0.5126], ["O", 0.8444, 0.5346, 0.7285], ["O", 0.8423, 0.4038, 0.466], ["O", 0.379, 0.6968, 0.9256], ["O", 0.8499, 0.4152, 0.8969], ["O", 0.3521, 0.3133, 0.7447], ["O", 0.8334, 0.646, 0.7976], ["O", 0.7668, 0.371, 0.6663], ["O", 0.6559, 0.7188, 0.4827], ["Nb", 0.1648, 0.3769, 0.5378], ["Ta", 0.8478, 0.6309, 0.5546], ["O", 0.4171, 0.2278, 0.9277], ["O", 0.754, 0.7694, 0.9202], ["O", 0.9543, 0.1105, 0.5873], ["O", 0.4412, 0.3426, 0.6558], ["Nb", 0.7035, 0.8777, 0.512], ["Nb", 0.0204, 0.9042, 0.9327], ["N", 0.3953, 0.5304, 0.7121], ["O", 0.4093, 0.9228, 0.8149], ["O", 0.5475, 0.7041, 0.7078], ["O", 0.6068, 0.5144, 0.6694], ["O", 0.7793, 0.6041, 0.8739], ["Ta", 0.0396, 0.4903, 0.6094], ["O", 0.6241, 0.3725, 0.6066], ["O", 0.1905, 0.0212, 0.6478], ["Ta", 0.0966, 0.658, 0.5222], ["O", 0.5616, 0.3749, 0.7204], ["O", 0.5146, 0.6889, 0.8085], ["N", 0.3969, 0.4566, 0.9627], ["N", 0.3829, 0.0965, 0.8753], ["O", 0.1326, 0.6078, 0.9823], ["O", 0.2006, 0.2452, 0.9075], ["Ta", 0.6396, 0.2404, 0.8469], ["O", 0.3202, 0.041, 0.7103], ["O", 0.1948, 0.805, 0.6445], ["Nb", 0.3571, 0.3894, 0.6992], ["O", 0.1742, 0.15, 0.4581], ["Ta", 0.5113, 0.0977, 0.9181], ["Nb", 0.4371, 0.8847, 0.5182], ["O", 0.0039, 0.8951, 0.6127], ["O", 0.059, 0.1958, 0.6459], ["O", 0.6597, 0.3347, 0.8891], ["Nb", 0.3754, 0.9983, 0.7592], ["Nb", 0.8799, 0.6965, 0.901], ["O", 0.7936, 0.2201, 0.8324], ["Ta", 0.9761, 0.9039, 0.71], ["O", 0.9764, 0.4444, 0.6562], ["O", 0.3869, 0.1816, 0.4935], ["O", 0.5452, 0.3504, 0.53], ["Nb", 0.9546, 0.3564, 0.9283], ["O", 0.5658, 0.7534, 0.9595], ["Nb", 0.8728, 0.4127, 0.6988], ["Nb", 0.3267, 0.2583, 0.8769], ["N", 0.5967, 0.2542, 0.7902], ["O", 0.2077, 0.3708, 0.6816], ["O", 0.7128, 0.0988, 0.7426], ["N", 0.9328, 0.8786, 0.9757], ["O", 0.9501, 0.8292, 0.8893], ["O", 0.7822, 0.337, 0.7438], ["Ta", 0.6585, 0.2509, 0.7406], ["O", 0.5548, 0.8047, 0.5407], ["O", 0.9818, 0.3117, 0.7173], ["O", 0.4073, 0.8828, 0.6576], ["O", 0.8811, 0.3697, 0.9783], ["O", 0.9402, 0.6443, 0.6005], ["N", 0.8478, 0.2407, 0.5258], ["Nb", 0.1042, 0.0929, 0.775], ["N", 0.5371, 0.5413, 0.8792], ["O", 0.9669, 0.0389, 0.912], ["Ta", 0.0605, 0.7499, 0.6292], ["O", 0.1457, 0.5414, 0.5533], ["N", 0.2864, 0.2514, 0.8229], ["N", 0.4047, 0.7579, 0.4881], ["Ta", 0.4377, 0.3206, 0.4911], ["Nb", 0.6158, 0.4564, 0.5598], ["O", 0.1668, 0.7944, 0.5037], ["Nb", 0.2947, 0.8198, 0.9305], ["Nb", 0.2626, 0.9105, 0.6824], ["Nb", 0.6905, 0.49, 0.8949], ["O", 0.9418, 0.6491, 0.9481], ["O", 0.4841, 0.2796, 0.8494], ["N", 0.0108, 0.0463, 0.5041], ["O", 0.3393, 0.8638, 0.9822], ["Nb", 0.7966, 0.5176, 0.7846], ["O", 0.1459, 0.6087, 0.4713], ["O", 0.4292, 0.1319, 0.7743], ["N", 0.523, 0.9322, 0.748], ["N", 0.8047, 0.8865, 0.4711], ["O", 0.6405, 0.9062, 0.6899], ["O", 0.0225, 0.2214, 0.9544], ["O", 0.6936, 0.5124, 0.9467], ["Nb", 0.8836, 0.3866, 0.5191], ["N", 0.2331, 0.0191, 0.792], ["O", 0.6945, 0.9718, 0.9433], ["N", 0.5624, 0.9651, 0.495], ["O", 0.3464, 0.842, 0.7262], ["O", 0.1114, 0.7587, 0.5693], ["O", 0.1237, 0.6033, 0.6313], ["N", 0.0451, 0.394, 0.5027], ["Ta", 0.4164, 0.2811, 0.7961], ["N", 0.1584, 0.0111, 0.9472], ["Nb", 0.5477, 0.8418, 0.8174], ["Nb", 0.2109, 0.8838, 0.5522], ["O", 0.2393, 0.5675, 0.9058], ["Nb", 0.0554, 0.0357, 0.6238], ["N", 0.5836, 0.8425, 0.8671], ["O", 0.3853, 0.3635, 0.4408], ["O", 0.3082, 0.3872, 0.5164], ["Nb", 0.1699, 0.0937, 0.5064], ["O", 0.1324, 0.3747, 0.5936], ["O", 0.6329, 0.5495, 0.7656], ["O", 0.1473, 0.1613, 0.727], ["N", 0.5347, 0.5825, 0.5553], ["O", 0.1491, 0.0583, 0.8662], ["O", 0.6839, 0.888, 0.7926], ["O", 0.1459, 0.0103, 0.5721], ["O", 0.6867, 0.4652, 0.8272], ["O", 0.968, 0.0118, 0.6735], ["N", 0.1443, 0.7778, 0.933], ["Ta", 0.2886, 0.0035, 0.8489], ["Ta", 0.498, 0.8469, 0.7], ["O", 0.9997, 0.9935, 0.7578], ["O", 0.9931, 0.2576, 0.8829], ["O", 0.4793, 0.9496, 0.9281], ["Nb", 0.6918, 0.949, 0.7415], ["Nb", 0.9328, 0.284, 0.8323], ["O", 0.9831, 0.7738, 0.6763], ["Ta", 0.6203, 0.8499, 0.9235], ["Ta", 0.0993, 0.1252, 0.9151], ["Nb", 0.5989, 0.3507, 0.6601], ["O", 0.9089, 0.4231, 0.8078], ["O", 0.5746, 0.1562, 0.9627], ["O", 0.6131, 0.1118, 0.8748], ["O", 0.017, 0.6247, 0.8804], ["Ta", 0.8953, 0.0961, 0.5388], ["N", 0.7563, 0.4999, 0.5392], ["O", 0.1339, 0.8874, 0.7134], ["Ta", 0.3938, 0.5295, 0.9141], ["Ta", 0.5475, 0.5406, 0.8212], ["O", 0.8306, 0.8806, 0.7289]]}, "structure_after_r2scan": {"lattice_angstrom": [[12.219, 0.0, 0.0], [0.0, 12.219, 0.0], [0.0, 0.0, 34.56]], "sites_fractional": [["In", 0.9507, 0.9673, 0.4528], ["In", 0.2581, 0.241, 0.4223], ["In", 0.0179, 0.4827, 0.4534], ["In", 0.2545, 0.7368, 0.4536], ["In", 0.517, 0.0654, 0.4552], ["In", 0.7355, 0.2736, 0.4413], ["In", 0.4758, 0.4909, 0.4206], ["In", 0.7508, 0.7549, 0.4334], ["As", 0.1147, 0.3749, 0.3958], ["As", 0.3919, 0.103, 0.3931], ["As", 0.1172, 0.8707, 0.4089], ["As", 0.3552, 0.6413, 0.3928], ["As", 0.6312, 0.3834, 0.3884], ["As", 0.862, 0.1222, 0.4052], ["As", 0.6113, 0.8855, 0.3999], ["As", 0.8903, 0.6148, 0.4042], ["In", 0.9883, 0.2398, 0.3552], ["In", 0.2386, 0.9858, 0.3558], ["In", 0.0038, 0.75, 0.357], ["In", 0.2433, 0.4979, 0.3519], ["In", 0.5011, 0.2472, 0.3514], ["In", 0.7443, 0.9961, 0.355], ["In", 0.5046, 0.7572, 0.353], ["In", 0.7645, 0.513, 0.3523], ["As", 0.125, 0.125, 0.3094], ["As", 0.375, 0.375, 0.3094], ["As", 0.125, 0.625, 0.3094], ["As", 0.375, 0.875, 0.3094], ["As", 0.625, 0.125, 0.3094], ["As", 0.875, 0.375, 0.3094], ["As", 0.625, 0.625, 0.3094], ["As", 0.875, 0.875, 0.3094], ["In", 0.0, 0.0, 0.2652], ["In", 0.25, 0.25, 0.2652], ["In", 0.0, 0.5, 0.2652], ["In", 0.25, 0.75, 0.2652], ["In", 0.5, 0.0, 0.2652], ["In", 0.75, 0.25, 0.2652], ["In", 0.5, 0.5, 0.2652], ["In", 0.75, 0.75, 0.2652], ["As", 0.125, 0.375, 0.221], ["As", 0.375, 0.125, 0.221], ["As", 0.125, 0.875, 0.221], ["As", 0.375, 0.625, 0.221], ["As", 0.625, 0.375, 0.221], ["As", 0.875, 0.125, 0.221], ["As", 0.625, 0.875, 0.221], ["As", 0.875, 0.625, 0.221], ["In", 0.0, 0.25, 0.1768], ["In", 0.25, 0.0, 0.1768], ["In", 0.0, 0.75, 0.1768], ["In", 0.25, 0.5, 0.1768], ["In", 0.5, 0.25, 0.1768], ["In", 0.75, 0.0, 0.1768], ["In", 0.5, 0.75, 0.1768], ["In", 0.75, 0.5, 0.1768], ["As", 0.125, 0.125, 0.1326], ["As", 0.375, 0.375, 0.1326], ["As", 0.125, 0.625, 0.1326], ["As", 0.375, 0.875, 0.1326], ["As", 0.625, 0.125, 0.1326], ["As", 0.875, 0.375, 0.1326], ["As", 0.625, 0.625, 0.1326], ["As", 0.875, 0.875, 0.1326], ["In", 0.9962, 0.0022, 0.0883], ["In", 0.2507, 0.2481, 0.0885], ["In", 0.0008, 0.5011, 0.0888], ["In", 0.252, 0.7493, 0.0905], ["In", 0.4983, 0.0117, 0.084], ["In", 0.7462, 0.2462, 0.0861], ["In", 0.5058, 0.4967, 0.0881], ["In", 0.7429, 0.755, 0.0878], ["As", 0.1328, 0.3806, 0.0448], ["As", 0.3736, 0.1452, 0.0382], ["As", 0.1278, 0.875, 0.049], ["As", 0.3771, 0.6254, 0.0479], ["As", 0.6217, 0.3717, 0.0401], ["As", 0.8621, 0.1095, 0.0405], ["As", 0.6345, 0.8875, 0.0405], ["As", 0.8747, 0.6276, 0.0459], ["In", 0.9913, 0.2536, 0.0108], ["In", 0.2506, 0.9965, 0.0039], ["In", 0.016, 0.7413, 0.0043], ["In", 0.2582, 0.5078, 0.9999], ["In", 0.4808, 0.295, 0.9861], ["In", 0.7915, 0.9518, 0.9867], ["In", 0.4795, 0.7707, 0.0066], ["In", 0.7759, 0.481, 0.0033], ["O", 0.9385, 0.4388, 0.5737], ["O", 0.1776, 0.2007, 0.5412], ["O", 0.7759, 0.9837, 0.5432], ["O", 0.5116, 0.5238, 0.4777], ["O", 0.5824, 0.2245, 0.4645], ["O", 0.3581, 0.8413, 0.571], ["O", 0.0803, 0.4655, 0.9385], ["N", 0.2846, 0.958, 0.5127], ["O", 0.3112, 0.8913, 0.8777], ["Nb", 0.0901, 0.2412, 0.6913], ["Nb", 0.5316, 0.6488, 0.5081], ["Nb", 0.5329, 0.5154, 0.7287], ["O", 0.3522, 0.4134, 0.8817], ["O", 0.6153, 0.2005, 0.685], ["O", 0.7798, 0.7437, 0.5513], ["N", 0.0466, 0.183, 0.8038], ["Ta", 0.111, 0.6272, 0.9256], ["O", 0.4605, 0.4437, 0.8004], ["N", 0.9534, 0.6158, 0.5177], ["O", 0.8462, 0.5029, 0.7304], ["O", 0.8416, 0.3882, 0.4699], ["O", 0.3814, 0.7004, 0.9225], ["O", 0.8685, 0.4511, 0.9033], ["O", 0.333, 0.2957, 0.7612], ["O", 0.8499, 0.6324, 0.7989], ["O", 0.7538, 0.3604, 0.6644], ["O", 0.6603, 0.708, 0.4844], ["Nb", 0.1698, 0.3624, 0.5396], ["Ta", 0.8538, 0.6137, 0.5593], ["O", 0.4939, 0.2535, 0.9272], ["O", 0.7713, 0.7899, 0.9393], ["O", 0.9537, 0.0815, 0.5921], ["O", 0.4247, 0.318, 0.6651], ["Nb", 0.7059, 0.8642, 0.5155], ["Nb", 0.0367, 0.9166, 0.9303], ["N", 0.3796, 0.5013, 0.7229], ["O", 0.4504, 0.9493, 0.8203], ["O", 0.5354, 0.671, 0.7213], ["O", 0.5885, 0.4885, 0.6796], ["O", 0.7658, 0.6327, 0.8824], ["Ta", 0.0373, 0.4655, 0.6153], ["O", 0.5955, 0.3607, 0.61], ["O", 0.2056, 0.9966, 0.6487], ["Ta", 0.1054, 0.6408, 0.525], ["O", 0.5327, 0.3428, 0.7313], ["O", 0.5298, 0.6826, 0.8124], ["N", 0.3922, 0.4567, 0.9627], ["N", 0.4059, 0.0883, 0.8964], ["O", 0.1454, 0.6296, 0.9831], ["O", 0.2465, 0.2456, 0.9153], ["Ta", 0.6645, 0.2418, 0.8549], ["O", 0.3419, 0.0321, 0.7094], ["O", 0.2117, 0.7818, 0.6487], ["Nb", 0.3466, 0.3584, 0.7127], ["O", 0.1777, 0.135, 0.461], ["Ta", 0.5416, 0.0787, 0.9283], ["Nb", 0.4404, 0.8755, 0.5201], ["O", 0.0192, 0.8702, 0.6174], ["O", 0.0743, 0.1736, 0.6453], ["O", 0.6957, 0.3385, 0.896], ["Nb", 0.4002, 0.9989, 0.7595], ["Nb", 0.8798, 0.7113, 0.907], ["O", 0.8163, 0.2126, 0.8392], ["Ta", 0.9974, 0.8812, 0.7142], ["O", 0.9803, 0.4028, 0.6604], ["O", 0.394, 0.1607, 0.4943], ["O", 0.5519, 0.3401, 0.5287], ["Nb", 0.9707, 0.3714, 0.9287], ["O", 0.5669, 0.726, 0.9583], ["Nb", 0.8573, 0.3784, 0.7], ["Nb", 0.3816, 0.2571, 0.8876], ["N", 0.618, 0.2363, 0.7983], ["O", 0.1979, 0.3498, 0.6925], ["O", 0.7193, 0.0723, 0.7431], ["N", 0.9542, 0.8952, 0.9748], ["O", 0.942, 0.8427, 0.8916], ["O", 0.7614, 0.3038, 0.7396], ["Ta", 0.6422, 0.2114, 0.7433], ["O", 0.5607, 0.7929, 0.5427], ["O", 0.9576, 0.264, 0.7165], ["O", 0.4229, 0.8477, 0.6641], ["O", 0.8907, 0.3688, 0.9788], ["O", 0.947, 0.6231, 0.6056], ["N", 0.8523, 0.2268, 0.5318], ["Nb", 0.1233, 0.0738, 0.7758], ["N", 0.5417, 0.5352, 0.8834], ["O", 0.9971, 0.0522, 0.9077], ["Ta", 0.0798, 0.7257, 0.6337], ["O", 0.1664, 0.5246, 0.5529], ["N", 0.3606, 0.1948, 0.8338], ["N", 0.4074, 0.748, 0.4899], ["Ta", 0.4428, 0.2995, 0.4916], ["Nb", 0.613, 0.4431, 0.5622], ["O", 0.1692, 0.7813, 0.5072], ["Nb", 0.3102, 0.8301, 0.9278], ["Nb", 0.2815, 0.8982, 0.6851], ["Nb", 0.6984, 0.4968, 0.9001], ["O", 0.9531, 0.6603, 0.9524], ["O", 0.5183, 0.3114, 0.8535], ["N", 0.0119, 0.0326, 0.5079], ["O", 0.3414, 0.858, 0.9833], ["Nb", 0.8053, 0.5056, 0.7867], ["O", 0.1494, 0.597, 0.4733], ["O", 0.4772, 0.1367, 0.7609], ["N", 0.5445, 0.9087, 0.754], ["N", 0.809, 0.8748, 0.4746], ["O", 0.6569, 0.8603, 0.6963], ["O", 0.0417, 0.2299, 0.9534], ["O", 0.6969, 0.5153, 0.952], ["Nb", 0.8841, 0.3718, 0.523], ["N", 0.2665, 0.0209, 0.7912], ["O", 0.6821, 0.9816, 0.9397], ["N", 0.5676, 0.9525, 0.4972], ["O", 0.3621, 0.8427, 0.7335], ["O", 0.1268, 0.7362, 0.5734], ["O", 0.1286, 0.5748, 0.6364], ["N", 0.0483, 0.3795, 0.5058], ["Ta", 0.454, 0.2732, 0.7995], ["N", 0.178, 0.0189, 0.9484], ["Nb", 0.5668, 0.8373, 0.8201], ["Nb", 0.218, 0.866, 0.5554], ["O", 0.2391, 0.573, 0.9043], ["Nb", 0.0664, 0.0133, 0.6261], ["N", 0.603, 0.8235, 0.8706], ["O", 0.3892, 0.3496, 0.4426], ["O", 0.3131, 0.3644, 0.5175], ["Nb", 0.1716, 0.0785, 0.5093], ["O", 0.1339, 0.3591, 0.5954], ["O", 0.6434, 0.528, 0.7706], ["O", 0.1466, 0.1399, 0.7261], ["N", 0.5336, 0.5689, 0.5566], ["O", 0.1823, 0.0751, 0.867], ["O", 0.7079, 0.8708, 0.798], ["O", 0.1501, 0.9926, 0.5743], ["O", 0.7034, 0.4707, 0.8346], ["O", 0.9865, 0.9897, 0.678], ["N", 0.1547, 0.7906, 0.9279], ["Ta", 0.3253, 0.0306, 0.8517], ["Ta", 0.5103, 0.8154, 0.708], ["O", 0.0251, 0.9642, 0.7636], ["O", 0.0181, 0.2839, 0.8819], ["O", 0.4888, 0.9244, 0.9335], ["Nb", 0.7104, 0.9208, 0.7452], ["Nb", 0.9544, 0.273, 0.8317], ["O", 0.0047, 0.7517, 0.6814], ["Ta", 0.6224, 0.8334, 0.926], ["Ta", 0.1307, 0.1366, 0.9168], ["Nb", 0.578, 0.3351, 0.663], ["O", 0.9176, 0.4041, 0.8052], ["O", 0.5515, 0.1267, 0.9786], ["O", 0.6328, 0.1165, 0.8821], ["O", 0.0114, 0.6377, 0.8844], ["Ta", 0.8964, 0.0796, 0.5433], ["N", 0.7588, 0.4846, 0.545], ["O", 0.1568, 0.8704, 0.7161], ["Ta", 0.3914, 0.529, 0.914], ["Ta", 0.5589, 0.5342, 0.826], ["O", 0.8523, 0.8596, 0.7332]]}, "definitions": "The barrier for holes is the channel's valence edge less the insulator's, and that for electrons is the insulator's conduction edge less the channel's. By our own rule, the glass's valence edge passes over one filled level for every 20 anions, which in oxides usually puts it 0.2 to 0.7 eV under the highest, and with nitrogen can put it further. Its conduction edge passes over up to as many empty levels that are spread over fewer than ten atoms.", "run_times": ["r²SCAN and HSE06 on the channel's crystal in our DFT code (8 atoms): 52 s on 16 vCPUs (AMD EPYC).", "melt, quench and vibrations of the glass with PET-MAD, 6 runs (98 atoms): 921 to 2,043 s each on 4 vCPUs (AMD EPYC, Intel Xeon).", "r²SCAN relaxation of the glass in our DFT code, 6 runs (98 atoms): 343 to 698 s each on 16 vCPUs (AMD EPYC, Intel Xeon).", "levels of the glass in our DFT code, once with HSE06 and twice with dielectric-dependent PBE0, 6 runs (98 atoms): 243 to 594 s each on 16 vCPUs (AMD EPYC, Intel Xeon).", "melt and quench of the insulator on the channel with PET-MAD, 10 runs (246 atoms): 672 to 1,440 s each on 16 vCPUs (AMD EPYC, Intel Xeon).", "r²SCAN relaxation of the stack in our DFT code, 10 runs (246 atoms): 361 to 1,304 s each on 16 vCPUs (AMD EPYC, Intel Xeon)."]}